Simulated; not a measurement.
{"material": "amorphous Sb₄₂P₁₀Te₃₀Se₁₈", "family": "selector and phase-change alloys", "design": {"base": "Sb", "second": "Te", "second_percent": 30, "third": "Se", "third_percent": 18, "fourth": "P", "fourth_percent": 10}, "nominal_atomic_percent": {"P": 10.0, "Sb": 42.0, "Se": 18.0, "Te": 30.0}, "method": "One cell of this glass, which learned potentials quenched from the melt and DFT then relaxed. One cell's values scatter about the glass's. The melts were cooled under a load, which was chosen to bring six trial glasses near their measured densities. So fast a quench leaves more disorder than a real glass has, and the composition may really crystallise or unmix. VASP then calculated the cells in r²SCAN+rVV10 at one k-point, without spin. A cell counts as relaxed if no force is over 0.15 eV/Å. A learned potential proposes how the ions follow a strain or a field, and directions in which it slides are pinned. That can leave one cell's modulus a fifth too high. The moduli are Voigt's averages, an upper bound. Neighbours are counted within 0.4 Å of the sum of their covalent radii but not across four-membered rings, and their means are over the atoms. The mean bond length averages each kind of bond's median. The formation energy is from the elements' crystals and molecules, whose runs had their own cutoff and k-meshes, with no correction. The electrons' responses are plain r²SCAN's. The spectrum is of independent electrons on a finer mesh, with the empty bands raised by HSE06's shift. Tauc's line is fitted where α is 100,000 to 400,000 per cm. The index is at 1550 nm, from that spectrum alone. The index leaves out the defects' absorption, below the Tauc gap or under 0.25 eV in r²SCAN. A nearly gapless cell's index can be a fifth from the others'.", "check_against_measurements": {"summary": "Against measurements on chalcogenide films and glasses, this method's mean error, and its root-mean-square error in a change, were: density 3% low and 4% (32 cases, and 1 with no value); Young's modulus 14% low and 20% (32 cases); index 7% high and 11% (18 cases); dielectric constant κ 4% high and 24% (8 cases, and 2 with no value); Tauc gap 22% low and 29% (27 cases). Over amorphous materials of all sorts, they were 1% high and 2% for 50 bond lengths, and 1% high and 13% for 53 coordination numbers. Between like materials the Tauc gap did no better than predicting no change. There were too few cases to judge dielectric constant κ. No formation energy or thermal conductivity was compared.", "properties": {"density": {"bar": "met", "least_change_taken_as_resolved": "10%"}, "Young's modulus": {"bar": "missed, with an error in a change of 20%, against a bar of 13% and 44% for predicting no change", "least_change_taken_as_resolved": "22%"}, "refractive index": {"bar": "missed, with an error in a change of 11%, against a bar of 3.5% and 22% for predicting no change", "least_change_taken_as_resolved": "13%"}, "mean bond length": {"bar": "missed, with an error in a change of 2.7% among films, against a bar of 2% and 22% for predicting no change", "least_change_taken_as_resolved": "4%"}, "mean coordination number": {"bar": "missed, with an error in a change of 13% (15% among films), against a bar of 10% and 69% for predicting no change", "least_change_taken_as_resolved": "17%"}}, "failed": {"Tauc gap, between like materials": "an error in a change of 29%, against a bar of 9% and 24% for predicting no change"}}, "doubts": ["Its gap in r²SCAN is under 0.25 eV on the spectrum's finer mesh, and defect levels often inflate such a cell's ε∞, which here is 18.1."], "atoms_in_the_cell": {"P": 10, "Sb": 42, "Se": 18, "Te": 30}, "density_g_per_cm3": 5.457, "youngs_modulus_gpa": 21.348, "mean_coordination": 2.72, "mean_bond_length_angstrom": 2.754, "formation_energy_ev_per_atom": -0.019, "refractive_index": 4.676, "tauc_gap_ev": 0.659, "bulk_modulus_gpa": 19.729, "shear_modulus_gpa": 8.089, "electronic_dielectric_constant": 18.149, "hse06_gap_between_levels_at_gamma_ev": 0.591, "failures": [], "structure_from_the_learned_potential": {"cubic_cell_side_angstrom": 14.621, "positions_angstrom": {"P": [[9.316, 11.909, 10.347], [13.191, 7.633, 8.915], [7.633, 10.57, 11.0], [9.964, 6.253, 8.754], [13.81, 4.402, 8.766], [11.203, 5.385, 7.152], [13.362, 6.1, 7.38], [10.887, 4.937, 10.308], [11.691, 3.688, 8.59], [10.542, 12.139, 12.141]], "Sb": [[14.126, 8.435, 14.257], [6.116, 4.764, 3.59], [10.595, 3.512, 14.38], [10.298, 11.534, 5.792], [13.065, 6.151, 11.068], [2.502, 1.193, 13.267], [13.053, 8.906, 5.36], [10.643, 8.741, 9.107], [10.583, 10.868, 1.832], [3.54, 14.617, 6.095], [8.983, 12.118, 14.293], [8.407, 3.28, 12.381], [9.4, 2.832, 5.441], [5.463, 6.58, 14.275], [1.105, 12.663, 0.897], [8.148, 14.234, 10.286], [0.316, 2.295, 2.321], [14.389, 0.474, 0.015], [0.872, 8.95, 8.715], [11.324, 0.108, 12.197], [8.218, 9.457, 13.365], [3.227, 2.898, 8.981], [6.474, 3.023, 14.477], [4.977, 12.946, 14.064], [11.08, 0.305, 2.858], [3.211, 3.816, 14.166], [10.772, 6.475, 2.466], [3.854, 10.507, 6.884], [12.928, 11.051, 11.721], [2.963, 9.426, 12.785], [5.119, 6.556, 10.445], [13.083, 0.142, 5.625], [5.924, 13.136, 4.881], [7.349, 14.491, 7.491], [3.439, 10.401, 9.796], [6.892, 5.068, 7.457], [2.254, 5.766, 2.287], [6.509, 8.818, 4.448], [1.527, 12.796, 9.178], [3.175, 6.494, 6.102], [0.463, 2.884, 7.092], [8.444, 1.335, 1.414]], "Se": [[7.162, 6.494, 12.315], [12.036, 13.978, 0.628], [11.486, 5.951, 0.008], [8.964, 11.969, 3.631], [7.79, 8.949, 9.522], [5.713, 11.772, 10.775], [10.507, 0.566, 9.783], [1.717, 9.047, 6.144], [0.545, 8.851, 11.8], [12.989, 2.794, 5.554], [4.844, 7.263, 3.214], [8.109, 5.688, 5.157], [6.882, 11.907, 6.997], [8.833, 0.753, 13.224], [13.146, 10.835, 14.396], [3.381, 6.624, 12.355], [1.931, 12.609, 6.509], [8.351, 2.915, 7.815]], "Te": [[12.656, 2.898, 12.615], [4.637, 3.838, 6.189], [8.949, 8.535, 1.753], [10.277, 8.534, 5.716], [13.775, 11.263, 8.501], [14.136, 0.505, 8.326], [2.259, 12.333, 12.9], [3.485, 14.096, 1.589], [11.179, 8.224, 11.892], [4.306, 0.127, 8.837], [6.986, 13.547, 1.585], [3.597, 3.18, 2.313], [12.842, 11.645, 4.51], [13.235, 7.834, 2.714], [1.334, 2.657, 11.143], [7.129, 1.894, 4.026], [5.22, 0.718, 12.514], [5.686, 9.501, 14.598], [0.848, 5.322, 4.654], [4.61, 10.862, 3.731], [2.306, 6.057, 8.795], [0.711, 14.538, 3.838], [7.78, 5.246, 1.264], [5.544, 3.728, 10.399], [9.996, 0.064, 6.342], [12.101, 2.891, 2.408], [5.616, 8.147, 7.056], [1.985, 8.937, 0.892], [0.538, 4.81, 0.165], [14.044, 13.724, 11.689]]}}, "structure_relaxed_by_dft": {"cubic_cell_side_angstrom": 14.809, "positions_angstrom": {"P": [[9.418, 11.987, 10.553], [13.34, 7.841, 8.897], [7.724, 10.679, 11.216], [10.133, 6.414, 8.642], [13.898, 4.462, 8.84], [11.464, 5.606, 7.077], [13.621, 6.206, 7.481], [10.991, 5.127, 10.232], [11.779, 3.847, 8.523], [10.602, 12.31, 12.358]], "Sb": [[14.326, 8.566, 14.426], [6.193, 4.821, 3.625], [10.805, 3.598, 14.456], [10.441, 11.658, 5.814], [13.145, 6.365, 11.065], [2.444, 1.394, 13.395], [13.21, 8.929, 5.307], [10.589, 8.919, 9.194], [10.762, 11.078, 1.811], [3.743, 14.716, 6.203], [9.03, 12.257, 14.498], [8.458, 3.251, 12.612], [9.619, 2.784, 5.583], [5.467, 6.726, 14.395], [1.092, 12.868, 1.037], [8.284, 14.335, 10.37], [0.38, 2.222, 2.342], [14.534, 0.447, 0.037], [0.866, 9.033, 8.982], [11.418, 0.135, 12.405], [8.311, 9.55, 13.631], [3.272, 2.952, 9.018], [6.607, 3.129, 14.765], [4.985, 13.118, 14.334], [11.245, 0.509, 2.868], [3.287, 3.906, 14.503], [10.855, 6.559, 2.342], [3.926, 10.595, 7.025], [12.955, 11.189, 11.884], [2.959, 9.633, 12.995], [5.074, 6.563, 10.59], [13.355, 0.177, 5.642], [6.071, 13.185, 5.012], [7.553, 14.575, 7.563], [3.663, 10.564, 10.041], [6.995, 5.134, 7.505], [2.331, 5.778, 2.368], [6.5, 8.895, 4.51], [1.805, 13.011, 9.379], [3.263, 6.544, 6.23], [0.445, 2.989, 7.174], [8.576, 1.363, 1.328]], "Se": [[7.129, 6.613, 12.435], [12.215, 14.0, 0.889], [11.598, 6.066, 14.712], [9.19, 12.224, 3.625], [7.842, 9.07, 9.682], [5.838, 11.961, 10.831], [10.648, 0.46, 9.941], [1.778, 9.095, 6.417], [0.542, 9.126, 12.004], [13.257, 2.796, 5.475], [4.84, 7.299, 3.321], [8.092, 5.823, 5.186], [7.167, 11.993, 7.097], [8.687, 0.73, 13.323], [13.286, 10.96, 14.53], [3.353, 6.703, 12.497], [2.013, 12.793, 6.73], [8.444, 2.966, 7.879]], "Te": [[12.783, 3.049, 12.588], [4.762, 3.859, 6.247], [9.103, 8.721, 1.825], [10.427, 8.708, 5.74], [14.229, 11.426, 8.684], [14.347, 0.589, 8.38], [2.259, 12.484, 13.221], [3.561, 14.122, 1.749], [11.119, 8.233, 11.945], [4.475, 0.089, 8.94], [7.04, 13.858, 1.667], [3.448, 3.039, 2.408], [13.063, 11.682, 4.64], [13.346, 7.851, 2.653], [1.288, 2.498, 11.119], [7.391, 2.025, 4.0], [5.101, 0.665, 12.715], [5.784, 9.574, 0.059], [0.903, 5.546, 4.76], [4.567, 10.982, 3.955], [2.356, 5.961, 8.905], [0.899, 14.724, 4.028], [7.846, 5.385, 1.247], [5.507, 3.708, 10.592], [10.177, 0.067, 6.452], [12.299, 2.995, 2.252], [5.746, 8.305, 7.167], [1.963, 8.996, 0.952], [0.586, 4.728, 0.232], [14.058, 13.846, 11.78]]}}, "run_times": ["melt and quench on a learned NEP in LAMMPS, and an anneal on PET-MAD-S 1.6, 6 runs (100 atoms): 698 to 1,430 s each on 4 vCPUs (AMD EPYC, Intel Xeon).", "r²SCAN+rVV10 relaxation in VASP, 5 runs (100 atoms): 777 to 1,268 s each on 16 vCPUs (AMD EPYC, Intel Xeon).", "r²SCAN response to a field in VASP, 3 runs (100 atoms): 3,891 to 6,204 s each on 16 vCPUs (AMD EPYC).", "r²SCAN+rVV10 force constants in VASP, 2 runs (100 atoms): 612 to 1,088 s each on 16 vCPUs (AMD EPYC).", "r²SCAN+rVV10 elastic constants in VASP, 5 runs (100 atoms): 756 to 1,774 s each on 16 vCPUs (AMD EPYC, Intel Xeon).", "HSE06 levels in VASP, 4 runs (100 atoms): 160 to 289 s each on 16 vCPUs (AMD EPYC, Intel Xeon).", "r²SCAN optical spectrum in VASP, 4 runs (100 atoms): 387 to 904 s each on 16 vCPUs (AMD EPYC, Intel Xeon).", "r²SCAN response to a field in VASP, with no result: 177 s on 16 vCPUs (AMD EPYC)."]}